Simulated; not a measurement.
{"formula": "Sc12Ni6Te", "space_group": "Im-3", "property": "plasma frequency and Fermi velocity", "method": {"name": "r²SCAN", "program": "The DFT code and BoltzTraP2 26.3.1", "known_error": "In our tests on 28 metals, its plasma frequencies missed the measured ones by 13% in the median and were mostly too high, most of all in the magnets Fe and FeSn, at 1.7 and 2.6 times the measured."}, "notes": ["BoltzTraP2 interpolated the bands from 249 irreducible k-points. The sums over the Fermi surface are at 300 K, without spin–orbit coupling. The plasma frequency is Drude's, unscreened. All electrons are taken to have one mean free path λ, which isn't calculated. Correlations that make electrons heavier are left out."], "structure": {"cell": {"a": 9.037}, "sites": [["Sc", "24g", 0, 0.1899, 0.3035], ["Ni", "12e", 0.1318, 0, 0.5], ["Te", "2a", 0, 0, 0]], "relaxed_in": "r²SCAN", "starting_structure": "a calculated one from the Alexandria database"}, "values": {"plasma_frequency_eV": 1.82, "rms_fermi_velocity_1e5_m_per_s": 1.9, "resistivity_times_mean_free_path_1e-16_ohm_m2": 30.8}, "ground_state": {"method": "r²SCAN", "program": "dft", "energy_above_hull_meV_per_atom": 25, "magnetic_order": "none"}, "notes_on_the_results": {"notes": ["On their own k-mesh, these sums have 0.69 states per eV and atom at the Fermi level."]}, "run_times": {"this_property": ["r²SCAN single point with band energies, 7 runs (19 atoms, 5×5×5 k-mesh): from 11 s (bands at 18 k-points) to 48 s (bands at 320 k-points) on 16 vCPUs (AMD EPYC), summing to 3.3 min.", "BoltzTraP2, band interpolation and Boltzmann transport, 4 runs (19 atoms, 9 bands): from 3 s (18 irreducible k-points) to 4 s (249 irreducible k-points) on 4 vCPUs (AMD EPYC), summing to 14 s.", "Together these used 53 vCPU-minutes."]}}